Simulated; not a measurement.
{"formula": "GaPoBr", "space_group": "P2_1/c", "property": "point defect", "of": {"defect": "Sn on Ga's site"}, "method": {"name": "HSE06 supercell at one k-point, with the atoms held where r²SCAN+rVV10 left them after a search in PBEsol, and corrected for its size", "program": "VASP 6.6.1, with our DFT code for the band gap and the permittivities, and pydefect 0.10.1 for the correction", "known_error": "Twenty donors' levels were 0.13 eV from measured ones on average, but the eight deeper than 0.1 eV were 0.3 off and the worst 1.2."}, "notes": ["Charges from +1 to −1 were calculated, in a supercell of 48 atoms whose images lie 11.0 Å apart. There, at one mean-value k-point, away from Γ, VASP relaxed eleven defect structures with PBEsol, and then, with r²SCAN+rVV10, the best at each charge that the defect held. A relaxation stops, often at its first step in the second functional, once it is predicted to gain under 4 meV more in the first or 8 meV in the second, and that gain is counted. One that runs out of steps may have up to 50 meV left. The size correction (after Kumagai and Oba) uses a static permittivity of 6.0 to 12.3 by axis.", "Only the nearest neighbours are listed, so longer bonds may be left out.", "The remaining notes are on the crystal's structure and ground state.", "Nearly all the compounds of Po from which the hull is built are copies of like elements' compounds, so a missing competing phase is likelier than usual.", "Without spin–orbit coupling, the gap in r²SCAN+rVV10 of a compound of Pb, Bi or Po can be far wider than the real one, as it is in PbTe and Bi₂Te₃.", "With spin–orbit coupling a gap in r²SCAN+rVV10 is usually too narrow, so it needn't be nearer the real one than the gap without."], "caution": "Some of these results are doubtful; see the notes after them.", "values": {"host_band_gap_eV": 2.19, "stable_charges": [1, 0, -1], "transition_levels": [{"charges": "+1/0", "above_valence_band_eV": 1.28, "below_conduction_band_eV": 0.91}, {"charges": "0/-1", "above_valence_band_eV": 1.51, "below_conduction_band_eV": 0.69}]}, "structure": {"cell": {"a": 7.424, "b": 7.317, "c": 8.154, "beta": 117.71}, "sites": [["Ga", "4e", 0.0341, 0.1999, 0.3983], ["Po", "4e", 0.2063, 0.6379, 0.9322], ["Br", "4e", 0.3195, 0.1153, 0.0833]], "relaxed_in": "r²SCAN+rVV10", "starting_structure": "a guess, made by putting other elements into another crystal's structure, with its cell estimated from like compounds, by learned potentials and a fit to DFT's volumes"}, "ground_state": {"method": "r²SCAN+rVV10", "program": "our DFT code", "energy_above_hull_meV_per_atom": 20, "magnetic_order": "none"}, "notes_on_the_results": {"notes": ["VASP then ran HSE06 on three of the defect's structures and on the perfect cell, with the atoms held. Those are the states that were stable in r²SCAN or might become so, and the hybrid hasn't tested any other charge. The valence-band top is the perfect cell's highest level, moved by r²SCAN's step from its k-point to the true top, and the gap of 2.2 eV is HSE06's by our DFT code. These values leave out spin–orbit coupling, which narrows the ground state's gap by 0.56 eV.", "As the Fermi level rises through the gap, the defect's charge goes from +1 to 0, then −1. (+1/0) lies 1.28 eV above the valence-band top and 0.91 eV below the conduction-band bottom. (0/−1) lies 1.51 eV above the valence-band top and 0.69 eV below the conduction-band bottom.", "Counting from the valence-band top, the study from r²SCAN+rVV10's energies, in the same gap, has (+1/0) at 1.18 eV; (0/−1) at 1.47 eV.", "At a charge of +1, it has 1 Br at 2.52 Å and 3 Po at 2.87 to 2.90 Å, where Ga had 1 Br at 2.37 Å and 3 Po at 2.72 to 2.76 Å. At a charge of 0, with one unpaired electron and 74% of the atoms' spin on two Po and one Sn, it has 1 Br at 2.61 Å and 3 Po at 3.04 Å, where Ga had 1 Br at 2.37 Å and 3 Po at 2.72 to 2.76 Å, and lies 0.4 Å off the site. At a charge of −1, it has 2 Br at 2.70 to 3.24 Å and 3 Po at 3.16 to 3.21 Å, where Ga had 1 Br at 2.37 Å and 3 Po at 2.72 to 2.76 Å, and lies 0.6 Å off the site, and one Po atom has moved 0.7 Å away from the defect's site.", "The charge 0 is stable by only 0.11 eV, which is within this method's error, so it may not be stable at all.", "The remaining notes are on the crystal's structure and ground state.", "The crystal lies 20 meV per atom above another structure of this formula, one built by analogy with a form of GaTeCl, in space group Pnnm."]}, "run_times": {"this_property": ["Our DFT code, r²SCAN single point (12 atoms, 30 k-points): 18 s on 4 vCPUs (Intel Xeon).", "Our DFT code, r²SCAN single point (12 atoms, 5×5×5 k-mesh): 14 s on 16 vCPUs (Intel Xeon).", "Our DFT code, r²SCAN single point with band energies (12 atoms, 30 k-points, bands at 85 k-points): 25 s on 16 vCPUs (Intel Xeon).", "Our DFT code, r²SCAN single point with band energies, 3 runs (12 atoms): from 23 s (30 k-points, bands at 10 k-points) to 44 s (48 k-points, bands at 4 k-points) on 4 vCPUs (Intel Xeon), summing to 1.7 min.", "Our DFT code, HSE06 single point with band energies (12 atoms, 30 k-points, bands at 2 k-points): 3.3 min on 16 vCPUs (Intel Xeon).", "Our DFT code, r²SCAN DFPT Γ-point phonons, permittivity and Born charges with their ground state (12 atoms, 36 k-points, 360-point k-mesh for the field's response in a reduced basis): 26 min on 16 vCPUs (Intel Xeon).", "pydefect, finite-size charge corrections, 12 runs: 2 to 3 s each on 4 vCPUs, summing to 32 s.", "Its runs, timed or not, include those on the perfect crystal, and the semilocal search for the defect's structures."]}}